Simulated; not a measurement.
{"formula": "CsCaNpBr6", "space_group": "P-31c", "property": "magnetic ground state among collinear orders", "method": {"name": "r²SCAN+rVV10", "program": "dft", "known_error": "On compounds of Ce, Yb and the actinides in our tests, it told rightly whether a magnet has a net moment or is an antiferromagnet in 29 of 41, and gave moments to 30 of 43 that have no magnetic order."}, "notes": ["The moments are spins alone, and a site's is that within a sphere whose radius is about 0.4 of its atom's shortest bond.", "The values with spin–orbit coupling rest on a further run, with no atom moved and the spins started along c. All the others leave it out. A small change in an actinide's spin doesn't show that the coupling matters little.", "A partly filled 5f shell has several states in r²SCAN, and a calculation can end in one that is up to 0.1 eV per atom above the lowest, with another gap and another ranking of the magnetic orders.", "The moments on neptunium are the spins alone, without the orbital moment, which opposes the spin and is usually as large or larger. The real moments on neptunium, and their order, may be quite different, or they may vanish.", "r²SCAN puts the filled 5f levels of neptunium too high and the empty ones too low, so the real gap may be much wider than r²SCAN's, as it was by 1.5 to 2 eV in our tests of three dioxides.", "With spin–orbit coupling a gap in r²SCAN+rVV10 is usually too narrow, so it needn't be nearer the real one than the gap without."], "caution": "Some of these results are doubtful; see the notes after them.", "values": {"magnetic_order": "ferromagnetic", "kind_of_order_is_decided_in_this_method": false, "net_moment_μB_per_formula_unit": 4.0, "magnetisation_T": 0.13, "site_moments_μB": {"Np": 3.76}, "with_spin_orbit": {"sizes_of_spin_moments_μB": {"Np": 3.64}, "net_spin_moment_μB_per_formula_unit": 3.88}, "without_it_on_the_same_k_points": {"sizes_of_spin_moments_μB": {"Np": 3.76}, "net_spin_moment_μB_per_formula_unit": 4.0}, "list_of_orders_from_another_structure_or_filling": [{"order": "spins opposed in 2/3 of the Np–Np pairs at 7.61 Å and 1/3 at 8.56 Å", "energy_meV_per_magnetic_atom": -64}, {"order": "spins opposed in 2/3 of the Np–Np pairs at 7.61 Å and half at 8.56 Å", "energy_meV_per_magnetic_atom": -64}, {"order": "spins opposed in 2/3 of the Np–Np pairs at 7.61 Å and 2/3 at 8.56 Å", "energy_meV_per_magnetic_atom": -64}, {"order": "parallel spins", "energy_meV_per_magnetic_atom": 0}]}, "structure": {"cell": {"a": 7.587, "c": 14.769}, "sites": [["Cs", "2b", 0, 0, 0], ["Ca", "2c", "1/3", "2/3", 0.25], ["Np", "2d", "2/3", "1/3", 0.25], ["Br", "12i", -0.0014, 0.3864, 0.636]], "relaxed_in": "r²SCAN+rVV10", "starting_structure": "a calculated one from the Alexandria database"}, "ground_state": {"method": "r²SCAN+rVV10", "program": "dft", "energy_above_hull_meV_per_atom": 58}, "notes_on_the_results": {"notes": ["By their coarse meshes of k-points, the list's energies can be several meV off.", "The magnetic order is undecided, since the lowest states are too close to rank with confidence. One of them has opposed spins and no net moment, and the values are for another.", "This is the lowest state found from six collinear starts. The list's distances and energies, per Np, are from rougher runs with fewer k-points, on the structure to which parallel spins first relaxed. With the two compared states relaxed and with the full k-points, the best other state (spins opposed in none of the pairs at 7.61 Å and all at 8.56 Å) lies within 0.1 meV per Np of it. The list leaves out further states, from 0.0 up.", "Parallel spins gain 70 meV per Np by a distortion that changes the crystal's symmetry, to which an opposed order led, and the comparison allows for that. Much of that gain may come from another filling of the f orbitals, and not from the atoms' moves.", "A distortion to a lower symmetry strains the crystal by up to 1.0% and shifts atoms by up to 0.05 Å, which is averaged out in the structure that is given.", "The list is from before parallel spins gained 70 meV per Np, so its differences hold much of that gain, and aren't couplings of the spins."]}}